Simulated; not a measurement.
{"formula": "CoRh3Ir12", "space_group": "P4/mmm", "property": "relaxed structure and formation energy", "method": {"name": "r²SCAN", "program": "our DFT code", "known_error": "On magnetic metals in our tests, it missed measured formation enthalpies by 0.08 eV per atom and volumes by 2% on average. Its competing phases and elements may have used any of our builds. Put on one zero, their energies agreed within 0.13 meV per atom in nine of ten, but about one magnetic run in fifty ended in another state."}, "notes": ["A learned potential took the relaxation's first steps, and DFT finished it. No distortion of lower symmetry was looked for, except any that an order of spins or orbitals brings, so the crystal may be unstable against one.", "The values with spin–orbit coupling rest on a further run, with no atom moved and the spins started along c. All the others leave it out. In our tests on six compounds, our DFT code and VASP differed by 0.01 eV per atom on average in the coupling's effect on the formation energy.", "The hull is built from a list of measured and predicted phases of these elements, in the same method. Most of those were relaxed by a learned potential and then loosely by DFT, which in a few left the potential's cell as it was.", "In our tests the cohesive energies of 22 transition metals missed by 0.4 eV per atom on average, and a compound carries its elements' errors in proportion.", "The states at the Fermi level are averaged over about 0.1 eV.", "A label such as Rh1 counts that element's sites, in the structure's order.", "The formation energy is relative to ferromagnetic fcc Co (lower in r²SCAN than its usual form), fcc Rh and fcc Ir.", "Our list of phases has no other structure of this formula, so none was compared.", "r²SCAN puts the magnetic metals Cr, Fe and Co too low in energy beside many of their compounds, so one that has been made can seem unstable, most of all where that element is among its competing phases. In our tests, the formation energies of CoSb, Co₂P, Zr₂Co, HfCo₂, FeGe, FeSi and Cr₃Si lay about 0.1 to 0.2 eV per atom above measured ones, but those of Pt's alloys with Cr or Fe (CrPt₃, FePt, FePt₃ and Fe₃Pt) lay about as far below.", "r²SCAN can give a metal moments that are too large, or that the real one lacks, and can choose the wrong order."], "values": {"formation_energy_eV_per_atom": 0.002, "energy_above_hull_meV_per_atom": 19, "cohesive_energy_eV_per_atom": 6.66, "band_gap_eV": 0.0, "states_at_fermi_level_per_eV_per_atom": 0.89, "unenhanced_sommerfeld_coefficient_mJ_per_K2_per_mol_of_atoms": 2.1, "density_g_per_cm3": 19.91, "volume_Å3_per_atom": 13.94, "magnetic_order": "antiferromagnetic", "kind_of_order_is_decided_in_this_method": true, "net_moment_μB_per_formula_unit": 0.0, "formation_energy_with_spin_orbit_eV_per_atom": -0.012, "band_gap_with_spin_orbit_eV": 0.0, "states_at_fermi_level_with_spin_orbit_per_eV_per_atom": 0.88, "dimensions_of_bonding": 3, "is_polar": false, "nearest_neighbours_Å": {"Co–Ir": 2.68, "Ir–Ir": 2.68, "Rh–Ir": 2.7}, "neighbours": {"Co": "12 Ir (8 at 2.68 and 4 at 2.70 Å) [cuboctahedron]", "Rh1 and Rh2": "12 Ir at 2.70 to 2.71 Å [cuboctahedron]", "Ir1": "8 Ir at 2.68 Å and 4 Co at 2.70 Å [cuboctahedron]", "Ir2, Ir3 and Ir5": "4 Rh at 2.70 to 2.71 Å and 8 Ir at 2.70 to 2.71 Å [cuboctahedron]", "Ir4": "2 Co at 2.68 Å, 8 Ir (2 at 2.68, 4 at 2.70 and 2 at 2.71 Å) and 2 Rh at 2.71 Å [cuboctahedron]"}, "shortest_distances_of_other_pairs_Å": {"Co–Rh": 3.8, "Co–Co": 3.82, "Rh–Rh": 3.82}, "lowest_mixture_of_other_formulas": [{"formula": "RhIr8", "space_group": "I4/mmm", "share_of_atoms": 0.562, "formation_energy_eV_per_atom": -0.012, "structure_is_from": "Alexandria"}, {"formula": "RhIr2", "space_group": "Immm", "share_of_atoms": 0.375, "formation_energy_eV_per_atom": -0.027, "structure_is_from": "Alexandria"}, {"formula": "Co", "share_of_atoms": 0.062}], "energy_above_that_mixture_meV_per_atom": 19}, "structure": {"cell": {"a": 3.822, "c": 15.27}, "sites": [["Co", "1a", 0, 0, 0], ["Rh", "1b", 0, 0, 0.5], ["Rh", "2g", 0, 0, 0.2485], ["Ir", "1c", 0.5, 0.5, 0], ["Ir", "1d", 0.5, 0.5, 0.5], ["Ir", "2h", 0.5, 0.5, 0.2488], ["Ir", "4i", 0, 0.5, 0.1228], ["Ir", "4i", 0, 0.5, 0.374]], "relaxed_in": "r²SCAN", "before_relaxation": {"source": "a calculated one from the Alexandria database", "space_group": "P4/mmm", "cell": {"a": 3.851, "c": 15.387}, "sites": [["Co", "1a", 0, 0, 0], ["Rh", "1b", 0, 0, 0.5], ["Rh", "2g", 0, 0, 0.248], ["Ir", "1c", 0.5, 0.5, 0], ["Ir", "1d", 0.5, 0.5, 0.5], ["Ir", "2h", 0.5, 0.5, 0.2484], ["Ir", "4i", 0, 0.5, 0.1219], ["Ir", "4i", 0, 0.5, 0.3738]]}}, "run_times": {"relaxation_and_ground_state": ["The learned potential PET-OMat, first guess at the structure, which DFT may not use (16 atoms): 10 s on 4 vCPUs (AMD EPYC).", "Our DFT code, r²SCAN single point, 4 runs (16 atoms): from 27 s (243 k-points, light settings) to 73 s (200 k-points, spin-polarised, light settings) on 4 vCPUs (Intel Xeon), summing to 2.9 min.", "Our DFT code, r²SCAN single point, 10 runs (spin-polarised): from 8 s (16 atoms, 256 k-points, light settings) to 4.5 min (32 atoms, 360 k-points) on 16 vCPUs, summing to 9.9 min.", "Our DFT code, r²SCAN relaxation, 3 runs (spin-polarised, 4 steps): from 33 s (16 atoms, 196 k-points) to 3.0 min (32 atoms, 360 k-points) on 16 vCPUs (Intel Xeon), summing to 4.4 min.", "Our DFT code, r²SCAN single point with band energies (32 atoms, 360 k-points, bands at 112 k-points, spin-polarised): 2.5 min on 16 vCPUs (Intel Xeon).", "Our DFT code, r²SCAN single point with density of states (32 atoms, 40 k-points, 320-point k-mesh for the density of states, spin-polarised): 73 s on 16 vCPUs (Intel Xeon).", "Our DFT code, r²SCAN+SOC single point with density of states (32 atoms, 40 k-points, 320-point k-mesh for the density of states): 3.7 min on 16 vCPUs (AMD EPYC).", "Together these used 6.0 vCPU-hours."]}}